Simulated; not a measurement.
{"formula": "K2NaTlF6", "space_group": "Fm-3m", "property": "orbital make-up of the electronic states", "method": {"name": "r²SCAN, with Löwdin's projections of the states", "program": "our DFT code", "known_error": "In our tests on 61 crystals, our DFT code and VASP agreed within 0.05 eV on a centre and 1 point on a share nine times in ten, but another choice of orbitals often changes a share by 10 to 60% of itself, and typically moves a centre by 0.1 eV, or by 0.3 for an early metal's d and 0.7 for a metal's p."}, "notes": ["Our DFT code projects the states on free atoms' orbitals, made orthogonal by Löwdin's method, and our own script averages over energy, so counts and shares are approximate.", "A shell's centre is the mean energy of the middle 80% of its filled states, over all its element's atoms, and its marks are the means around their 10% and 90% points. Its count includes its share of the bonds, so a formally empty shell has one too.", "What a shell has below the lowest energy that is counted, as in the 2s bands of N, O and F, is left out, so its count can be short.", "Energies are from the valence-band top, and states are counted down to −12 eV, or −17 for K 3p and Tl 6s. A shell may have gaps between its marks, so its centre is a mean and needn't be a level. Weight in a distant band can pull a mark far out, and the centre too.", "The shares of the highest filled and the lowest empty state are means over any states that are degenerate with them. Those within 0.3 eV can differ, since a flatter band nearby can outweigh that state.", "The rest of the states lies in shells that aren't named, such as most elements' outer s, or in no orbital, as between the atoms. At the lowest empty state it is so large that the named shells are a poor description. Most metals' empty p shells aren't projected on, so their neighbours' counts and shares take in part of that weight.", "These states are calculated without spin–orbit coupling, which would split Tl 6p.", "The remaining notes are on the crystal's structure and ground state.", "A real form can lie above another if it is made at high pressure or temperature. DFT can also misrank two forms, as r²SCAN puts rutile above anatase, and hcp Co above bcc.", "The gap of a halide in r²SCAN is typically 25 to 35% too narrow, by our tests."], "structure": {"cell": {"a": 8.694}, "sites": [["K", "8c", 0.25, 0.25, 0.25], ["Na", "4a", 0, 0, 0], ["Tl", "4b", 0.5, 0.5, 0.5], ["F", "24e", 0.2525, 0, 0]], "relaxed_in": "r²SCAN", "starting_structure": "a calculated one from the Materials Project"}, "values": {"filled_shells": {"K 3p": {"electrons_per_atom": 6.0, "centre_eV": -10.22, "lower_mark_eV": -10.3, "upper_mark_eV": -10.2}, "Tl 6s": {"electrons_per_atom": 0.6, "centre_eV": -4.34, "lower_mark_eV": -4.5, "upper_mark_eV": -4.3}, "Tl 6p": {"electrons_per_atom": 0.5, "centre_eV": -2.14, "lower_mark_eV": -4.1, "upper_mark_eV": -1.4}, "F 2p": {"electrons_per_atom": 5.7, "centre_eV": -1.12, "lower_mark_eV": -2.7, "upper_mark_eV": -0.3}}, "shares_within_0.3_eV_of_the_valence_band_top_percent": {"F 2p": 89, "the rest": 11}, "shares_within_0.3_eV_of_the_conduction_band_bottom_percent": {"Tl 6s": 37, "F 2p": 24, "the rest": 39}, "shares_of_the_highest_filled_state_percent": {"F 2p": 89, "the rest": 11}, "shares_of_the_lowest_empty_state_percent": {"Tl 6s": 35, "F 2p": 21, "the rest": 44}}, "ground_state": {"method": "r²SCAN", "program": "our DFT code", "energy_above_hull_meV_per_atom": 21, "magnetic_order": "none"}, "notes_on_the_results": {"notes": ["The highest energy at which K 3p holds most of the states is −10.16 eV, and the next band begins 1.85 eV above that.", "The remaining notes are on the crystal's structure and ground state.", "Another structure of this formula, one from Alexandria in space group P2_1/c, lies 21 meV per atom below the crystal."]}, "run_times": {"this_property": ["Our DFT code, r²SCAN single point with density of states (10 atoms, 5×5×5 k-mesh, 11×11×11 k-mesh for the density of states): 8 s on 16 vCPUs (AMD EPYC)."]}}